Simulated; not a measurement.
{"formula": "Ag2SeS", "space_group": "Cm", "property": "optical response and colour of a metal", "method": {"name": "r²SCAN", "program": "dft", "known_error": "In our tests on 21 metals, its reflectance near 633 nm missed the measured one by 4 percentage points in the median, but by 19 to 28 in copper, TiN and AuAl₂, and in an earlier test by 38 in VN."}, "notes": ["The spectrum is that of independent particles, without local fields or spin–orbit coupling. The free electrons' damping isn't calculated, but taken as 0.1 eV. The transitions between bands are smeared by 0.1 eV, and their lifetimes, which would smooth peaks and dips, are left out.", "A reflectance is a flat surface's at normal incidence, and the colour is that of its mirror reflection in daylight. They and ε are means over polarisations. The film is free-standing and has that mean ε, and the sunlight is AM1.5G. The sphere is far smaller than the wavelength, and a value for a range is a mean over photon energy.", "r²SCAN puts the filled d bands of Ag too high, so any transitions from them begin too low, in a true metal by some tenths of an eV.", "The lowest plasmon is taken as the first energy at which ε₁ rises through zero with an ε₂ under 2, or under 5 if that zero is sharp. The strongest peak of energy loss can lie far higher."], "values": {"unscreened_plasma_energy_of_free_electrons_eV": 3.33, "least_unscreened_plasma_energy_over_polarisations_eV": 2.14, "polarisation_of_plasmon_and_onset": "in the direction in which the crystal conducts best", "lowest_plasmon_eV": 3.26, "interband_onset_eV": null, "width_of_clear_window_above_plasmon_eV": 0.02, "reflectance_percent": {"450 nm": 52, "550 nm": 62, "633 nm": 61, "650 nm": 61}, "permittivity_at_633_nm": {"ε1": -7.7, "ε2": 11}, "interband_ε2": {"0.5 eV": 24, "0.75 eV": 42, "1 eV": 44, "1.25 eV": 29, "1.5 eV": 18, "2 eV": 11, "3 eV": 1.9, "5 eV": 5.1}, "plasmonic_quality_−ε1/ε2_at_633_nm": 0.68, "colour_CIELAB": {"L*": 83, "a*": -5, "b*": 8, "C*": 9}, "sunlight_absorbed_by_an_opaque_piece_percent": 42, "daylight_through_a_10_nm_film_percent": 45, "width_of_hyperbolic_range_eV": 0.23, "absorption_of_a_small_sphere_in_water_um2_per_um3": {"400 to 700 nm": 43, "700 to 1350 nm": 4.4}, "mean_interband_ε2_from_800_to_2500_nm": 33}, "structure": {"cell": {"a": 7.251, "b": 3.707, "c": 6.718, "beta": 113.39}, "sites": [["Ag", "2a", 0, 0, 0], ["Ag", "2a", 0.4855, 0, 0.4767], ["Se", "2a", 0.1788, 0, 0.7372], ["S", "2a", 0.8111, 0, 0.2339]], "relaxed_in": "r²SCAN", "starting_structure": "a calculated one from the Open Quantum Materials Database"}, "ground_state": {"method": "r²SCAN", "program": "dft", "energy_above_hull_meV_per_atom": 55, "magnetic_order": "none"}, "notes_on_the_results": {"notes": ["The free electrons' plasma energy is 3.33 eV (4.0 along b, 3.6 at 56° from a and 2.1 at 33° from c). The plasmon is given for light polarised in the direction in which the crystal conducts best. That polarisation's ε₁ first rises through zero at 0.49 eV, but with an ε₂ of 47 that is too damped to count as a plasmon. The lowest zero that is sharp, or has little loss, is the plasmon at 3.26 eV.", "Up to 8 eV, the mean ε₂ of the transitions between bands has local peaks of 52 at 0.9 eV and 9.0 at 5.5 eV. For light polarised in the direction in which the crystal conducts best, the ε₂ of the transitions between bands is already over 1 at 0.3 eV, the lowest energy that is looked at, so no onset is given. But it falls under 1 higher up. Counting only energies below 5 eV, it stays there longest from 2.99 eV, and that stretch ends at 3.28 eV. It stays under 1 from the plasmon up to 3.28 eV, which is a clear window of 0.02 eV, less than the transitions are smeared by.", "At 633 nm, by axis, ε is −16 + 7.1i along b, −10 + 17i at 46° from c and 2.8 + 9.8i at 23° from a. Depending on the polarisation, the reflectance runs from 37 to 83%, a contrast of 45 points by the unrounded values.", "Between 0.5 and 5 eV, a small sphere of it in water absorbs with its most prominent peak at 2.83 eV, where its cross-section for each volume is 110 μm² per μm³ and ε is −3.3 + 1.3i for the polarisation that absorbs most. The sphere's plasmon needs ε₁ near −3.5 and a small ε₂.", "From 2.90 eV to 3.13 eV the crystal is hyperbolic: ε₁ is negative for one polarisation and positive for another, and in both larger in size than ε₂. The loss matters least at 3.05 eV, where ε is −1.6 + 0.99i along b and 2.8 + 1.8i at 21° from a. Its lower end is set by the positive ε₁, and just beyond it ε is 2.2 + 2.2i at 18° from a. Its upper end is set by the negative ε₁, and just beyond it ε is −0.89 + 0.95i along b."]}, "run_times": {"this_property": ["r²SCAN single point with independent-particle optics (4 atoms, 720 k-points, 360-point k-mesh for the optics, 56 bands, k·p interpolation between the k-points): 61 s on 4 vCPUs (AMD EPYC)."]}}